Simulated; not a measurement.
{"formula": "ZnBeSi2N4", "space_group": "I-4", "property": "Seebeck coefficient against doping and temperature", "of": {"carriers": "electrons"}, "method": {"name": "Boltzmann equation at a constant relaxation time, on r²SCAN's bands with spin–orbit coupling", "program": "The DFT code and BoltzTraP2 26.3.1", "known_error": "In our only tests with gaps over 1 eV in r²SCAN, on three oxides and TiCoSb, whose gaps reach 2.2 eV, it fell short of all 14 measured coefficients, typically by a third."}, "notes": ["BoltzTraP2 interpolated the bands from 392 k-points that symmetry leaves distinct, and misses further points near the edges by about 1 meV.", "Each mass is that of one parabolic band with as many electrons and the same conductivity or Seebeck coefficient.", "The values without an axis are for grains of all orientations side by side.", "While one sign of carrier conducts, the coefficient depends on how the relaxation time changes with energy, and not on its length. The second set of values has scattering in proportion to the density of states, which in doped crystals missed measurements by more, nearly always falling short, and sometimes had the wrong sign.", "Doping only moves the Fermi level in the static crystal's bands, which is crude at 10²¹ per cm³. Phonon drag and polarons are left out, and whether the crystal can be so doped or so heated isn't calculated.", "The remaining notes are on the crystal's structure and ground state.", "The gap in r²SCAN is typically 20 to 30% too narrow, by our tests."], "caution": "Some of these results are doubtful; see the notes after them.", "structure": {"cell": {"a": 4.24, "c": 8.256}, "sites": [["Zn", "2a", 0, 0, 0], ["Be", "2c", 0, 0.5, 0.25], ["Si", "2b", 0, 0, 0.5], ["Si", "2d", 0, 0.5, 0.75], ["N", "8g", 0.219, 0.2311, 0.6336]], "relaxed_in": "r²SCAN", "starting_structure": "a calculated one from the Open Quantum Materials Database"}, "values": {"net_doping_per_cm3": [1e+18, 1e+19, 1e+20, 1e+21], "seebeck_coefficient_microvolt_per_K": {"300 K": [-394, -203, -62, null], "600 K": [-482, -287, -116, null], "900 K": [-539, -342, -163, null]}, "seebeck_coefficient_with_scattering_by_density_of_states_microvolt_per_K": {"300 K": [-346, -164, -42, null], "600 K": [-436, -243, -81, null], "900 K": [-486, -290, -111, null]}, "seebeck_coefficient_by_axis_microvolt_per_K": {"a": {"300 K": [-393, -203, -62, null], "600 K": [-481, -286, -114, null], "900 K": [-536, -339, -159, null]}, "c": {"300 K": [-396, -206, -64, null], "600 K": [-487, -292, -121, null], "900 K": [-548, -352, -176, null]}}, "conductivity_over_relaxation_time_1e18_per_ohm_m_s": {"300 K": [0.064, 0.64, 6.3, null], "600 K": [0.063, 0.63, 6.2, null], "900 K": [0.062, 0.62, 6.1, null]}, "conductivity_over_relaxation_time_by_axis_1e18_per_ohm_m_s": {"a": {"300 K": [0.075, 0.75, 7.3, null], "600 K": [0.074, 0.74, 7.2, null], "900 K": [0.073, 0.72, 7.1, null]}, "c": {"300 K": [0.04, 0.4, 4.2, null], "600 K": [0.041, 0.41, 4.2, null], "900 K": [0.042, 0.42, 4.3, null]}}, "fermi_level_above_the_conduction_band_bottom_eV": {"300 K": [-0.05, 0.02, 0.17, null], "600 K": [-0.16, -0.03, 0.15, null], "900 K": [-0.29, -0.1, 0.13, null]}, "conductivity_mass_in_electron_masses": {"300 K": [0.44, 0.44, 0.45, null], "600 K": [0.45, 0.45, 0.45, null], "900 K": [0.45, 0.45, 0.46, null]}, "seebeck_mass_in_electron_masses": {"300 K": [0.46, 0.46, 0.46, null], "600 K": [0.46, 0.46, 0.46, null], "900 K": [0.47, 0.47, 0.49, null]}, "highest_power_factor_over_relaxation_time_1e10_W_per_m_K2_s": {"300 K": 4.0, "600 K": 15, "900 K": 31}, "doping_at_that_power_factor_per_cm3": {"300 K": 6e+20, "600 K": 6e+20, "900 K": 7e+20}, "seebeck_coefficient_at_that_power_factor_microvolt_per_K": {"300 K": -34, "600 K": -64, "900 K": -89}, "with_a_coefficient_of_at_least_100_microvolt_per_K": {"highest_power_factor_over_relaxation_time_1e10_W_per_m_K2_s": {"300 K": 3.0, "600 K": 8.3, "900 K": 24}, "doping_at_that_power_factor_per_cm3": {"300 K": 3e+19, "600 K": 8e+19, "900 K": 4e+20}, "seebeck_coefficient_at_that_power_factor_microvolt_per_K": {"300 K": -129, "600 K": -130, "900 K": -100}}, "gap_of_these_bands_eV": 4.04}, "ground_state": {"method": "r²SCAN", "program": "dft", "energy_above_hull_meV_per_atom": 51, "magnetic_order": "none"}, "notes_on_the_results": {"notes": ["The bands have a gap of 4.04 eV, against a gap of 4.04 eV without spin–orbit coupling.", "Within 0.3 eV of their bottom, the conduction bands have minima at Γ (one valley).", "A null Seebeck coefficient at one doping is where the Fermi level would lie over 0.5 eV beyond the gap, which wasn't calculated.", "The highest power factor is sought among the dopings of 10¹⁷ to 10²¹ per cm³ that give the coefficient the carriers' own sign, and leave the Fermi level within 0.5 eV of the gap. At 300, 600 and 900 K it is still rising at one of those limits. At 300, 600 and 900 K its coefficient is under 100 μV/K in size, so the carriers' own conduction of heat would leave a poor thermoelectric."]}, "run_times": {"this_property": ["r²SCAN+SOC single point with band energies, 3 runs (8 atoms, 128 k-points): from 7 s (bands at 38 k-points) to 22 s (bands at 302 k-points) on 16 vCPUs (AMD EPYC), summing to 40 s.", "BoltzTraP2, band interpolation and Boltzmann transport (8 atoms, 10 bands, 392 irreducible k-points): 13 s on 4 vCPUs (AMD EPYC).", "BoltzTraP2, band interpolation and search for valleys (8 atoms, 10 bands, 392 irreducible k-points): 8 s on 4 vCPUs (AMD EPYC).", "Together these used 12 vCPU-minutes."]}}